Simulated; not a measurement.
{"material": "amorphous Hf₀.₅Si₀.₅O₁.₄₅N₀.₃₆ on 4H-SiC", "family": "amorphous insulators on GaN and silicon carbide", "design": {"channel": "4H-SiC", "host": "Si", "guest": "Hf", "share": 0.5, "nitrogen": 0.2}, "what": "one periodic stack of amorphous Hf₀.₅Si₀.₅O₁.₄₅N₀.₃₆ and 4H-SiC(0001), with two interfaces", "formula": "Hf19C120H24N16O64Si139", "method": "Quenched from the melt with the learned potential PET-MAD, and partly relaxed in r²SCAN with the channel's inner planes held. The barriers use this stack's line-up, HSE06 edges for the channel, and dielectric-dependent PBE0 edges for the vibrating glass. The channel is two mirrored halves, whose backs are capped with hydrogen and face each other across a gap.", "check_against_measurements": {"summary": "Barriers for holes were compared with 18 photoemission values from three groups, mostly of simple oxides on GaN. A change of insulator within one group's values was 0.63 eV off, against 1.03 eV for predicting no change, but among the metal oxides alone it was hardly better than predicting no change. Barriers for electrons failed the same check (1.6 eV off, no better than no change), and oxynitrides, the interface's own dipole and the other properties are unchecked.", "properties": {"barrier for holes": {"bar": "missed, with an error in a change of 0.63 eV, where 0.5 was allowed and predicting no change gives 1.03", "least_change_taken_as_resolved": "0.65 eV"}}, "failed": {"barrier for electrons": "an error in a change of 1.63 eV, against a bar of 0.50 and 1.60 for predicting no change"}}, "known_limit": "Against 12 measured cases on GaN and SiC, ten of this method's conduction edges were within about 0.8 eV, as often high as low. MgO's was about 3 eV too low, and that of an oxide of Al and Ti 1.5 eV too high. So a change in the barrier for electrons between insulators was no better than predicting none.", "caveats": ["By our own rule, a cell is partly crystallised if its cations' strongest Bragg peak is over half a perfect crystal's. Glassy ones have 0.15 to 0.4 of it, and some lie between.", "The hybrid's gaps of these glasses can miss those of real films by about 2 eV either way. Silica's is 9.9 eV against a measured 8.9 (Afanas'ev and Stesmans, 2000), and MgO's barriers on GaN are 2.3 eV for holes and 0.1 for electrons, against a measured 1.2 and 2.8 (Supardan and colleagues, 2019)."], "against_photoemission": "This very pair wasn't compared. In the check's Al₂Hf₂O₇ on 4H-SiC, the insulator's conduction edge over the channel's valence edge is 0.24 eV below one group's measured value, and the barrier for holes is 1.01 eV above one group's measured value. In the check's HfO₂ on 4H-SiC, the insulator's conduction edge over the channel's valence edge is 0.23 eV above one group's measured value, and the barrier for holes is 0.57 eV above one group's measured value. In the check's SiO₂ on 4H-SiC, the insulator's conduction edge over the channel's valence edge is 0.13 eV above one group's measured value, and the barrier for holes is 0.88 eV above one group's measured value. Nitrogen moves the valence edge, and this design may miss by another amount.", "quench_ps": 13.8, "partly_crystallised": false, "strongest_bragg_peak_of_the_cations": 0.24, "barriers_ev": {"electrons": 1.064, "holes": 1.597}, "r2scan_gap_at_one_k_point_ev": 2.531, "largest_force_left_ev_angstrom": 0.119, "structure_from_learned_potential": {"lattice_angstrom": [[9.228, 5.328, 0.0], [-9.228, 5.328, 0.0], [0.0, 0.0, 44.274]], "sites_fractional": [["Si", 0.998, 0.5012, 0.6215], ["Si", 0.1626, 0.8328, 0.618], ["Si", 0.9992, 0.9999, 0.6179], ["Si", 0.1667, 0.3374, 0.6208], ["Si", 0.3283, 0.6663, 0.619], ["Si", 0.3322, 0.172, 0.6177], ["Si", 0.4971, 0.5087, 0.6155], ["Si", 0.668, 0.8359, 0.6164], ["Si", 0.4943, 0.9999, 0.6185], ["Si", 0.6602, 0.3359, 0.62], ["Si", 0.8311, 0.6682, 0.6184], ["Si", 0.8374, 0.1698, 0.6223], ["C", 0.163, 0.6661, 0.6047], ["C", 0.3298, 0.0025, 0.6043], ["C", 0.1643, 0.1694, 0.6054], ["C", 0.3276, 0.501, 0.6036], ["C", 0.4976, 0.8334, 0.6052], ["C", 0.4986, 0.3386, 0.6039], ["C", 0.6677, 0.6702, 0.6028], ["C", 0.834, 0.0049, 0.6041], ["C", 0.6669, 0.1692, 0.6073], ["C", 0.8309, 0.4996, 0.6062], ["C", 0.9974, 0.8337, 0.6041], ["C", 0.9992, 0.3357, 0.6066], ["Si", 0.1656, 0.6658, 0.5623], ["Si", 0.3326, 0.0003, 0.5619], ["Si", 0.1661, 0.1675, 0.5623], ["Si", 0.3314, 0.4998, 0.5616], ["Si", 0.4992, 0.8331, 0.5621], ["Si", 0.5001, 0.3341, 0.5617], ["Si", 0.6673, 0.6674, 0.5611], ["Si", 0.8337, 0.0016, 0.5619], ["Si", 0.6675, 0.1675, 0.5632], ["Si", 0.8331, 0.4996, 0.5628], ["Si", 0.9993, 0.8332, 0.5618], ["Si", 0.9998, 0.3337, 0.5632], ["C", 0.1667, 0.5, 0.548], ["C", 0.3333, 0.8333, 0.548], ["C", 0.1667, 1.0, 0.548], ["C", 0.3333, 0.3333, 0.548], ["C", 0.5, 0.6667, 0.548], ["C", 0.5, 0.1667, 0.548], ["C", 0.6667, 0.5, 0.548], ["C", 0.8333, 0.8333, 0.548], ["C", 0.6667, 1.0, 0.548], ["C", 0.8333, 0.3333, 0.548], ["C", 0.0, 0.6667, 0.548], ["C", 0.0, 0.1667, 0.548], ["Si", 0.1667, 0.5, 0.5052], ["Si", 0.3333, 0.8333, 0.5052], ["Si", 0.1667, 1.0, 0.5052], ["Si", 0.3333, 0.3333, 0.5052], ["Si", 0.5, 0.6667, 0.5052], ["Si", 0.5, 0.1667, 0.5052], ["Si", 0.6667, 0.5, 0.5052], ["Si", 0.8333, 0.8333, 0.5052], ["Si", 0.6667, 1.0, 0.5052], ["Si", 0.8333, 0.3333, 0.5052], ["Si", 0.0, 0.6667, 0.5052], ["Si", 0.0, 0.1667, 0.5052], ["C", 0.1667, 0.6667, 0.491], ["C", 0.3333, 0.0, 0.491], ["C", 0.1667, 0.1667, 0.491], ["C", 0.3333, 0.5, 0.491], ["C", 0.5, 0.8333, 0.491], ["C", 0.5, 0.3333, 0.491], ["C", 0.6667, 0.6667, 0.491], ["C", 0.8333, 0.0, 0.491], ["C", 0.6667, 0.1667, 0.491], ["C", 0.8333, 0.5, 0.491], ["C", 0.0, 0.8333, 0.491], ["C", 0.0, 0.3333, 0.491], ["Si", 0.1667, 0.6667, 0.4483], ["Si", 0.3333, 0.0, 0.4483], ["Si", 0.1667, 0.1667, 0.4483], ["Si", 0.3333, 0.5, 0.4483], ["Si", 0.5, 0.8333, 0.4483], ["Si", 0.5, 0.3333, 0.4483], ["Si", 0.6667, 0.6667, 0.4483], ["Si", 0.8333, 0.0, 0.4483], ["Si", 0.6667, 0.1667, 0.4483], ["Si", 0.8333, 0.5, 0.4483], ["Si", 0.0, 0.8333, 0.4483], ["Si", 0.0, 0.3333, 0.4483], ["C", 1.0, 0.5, 0.4343], ["C", 0.1667, 0.8333, 0.4343], ["C", 0.0, 0.0, 0.4343], ["C", 0.1667, 0.3333, 0.4343], ["C", 0.3333, 0.6667, 0.4343], ["C", 0.3333, 0.1667, 0.4343], ["C", 0.5, 0.5, 0.4343], ["C", 0.6667, 0.8333, 0.4343], ["C", 0.5, 1.0, 0.4343], ["C", 0.6667, 0.3333, 0.4343], ["C", 0.8333, 0.6667, 0.4343], ["C", 0.8333, 0.1667, 0.4343], ["Si", 1.0, 0.5, 0.3915], ["Si", 0.1667, 0.8333, 0.3915], ["Si", 0.0, 0.0, 0.3915], ["Si", 0.1667, 0.3333, 0.3915], ["Si", 0.3333, 0.6667, 0.3915], ["Si", 0.3333, 0.1667, 0.3915], ["Si", 0.5, 0.5, 0.3915], ["Si", 0.6667, 0.8333, 0.3915], ["Si", 0.5, 1.0, 0.3915], ["Si", 0.6667, 0.3333, 0.3915], ["Si", 0.8333, 0.6667, 0.3915], ["Si", 0.8333, 0.1667, 0.3915], ["C", 0.1667, 0.6667, 0.3772], ["C", 0.3333, 0.0, 0.3772], ["C", 0.1667, 0.1667, 0.3772], ["C", 0.3333, 0.5, 0.3772], ["C", 0.5, 0.8333, 0.3772], ["C", 0.5, 0.3333, 0.3772], ["C", 0.6667, 0.6667, 0.3772], ["C", 0.8333, 0.0, 0.3772], ["C", 0.6667, 0.1667, 0.3772], ["C", 0.8333, 0.5, 0.3772], ["C", 0.0, 0.8333, 0.3772], ["C", 0.0, 0.3333, 0.3772], ["H", 0.1667, 0.6667, 0.3531], ["H", 0.3333, 0.0, 0.3531], ["H", 0.1667, 0.1667, 0.3531], ["H", 0.3333, 0.5, 0.3531], ["H", 0.5, 0.8333, 0.3531], ["H", 0.5, 0.3333, 0.3531], ["H", 0.6667, 0.6667, 0.3531], ["H", 0.8333, 0.0, 0.3531], ["H", 0.6667, 0.1667, 0.3531], ["H", 0.8333, 0.5, 0.3531], ["H", 0.0, 0.8333, 0.3531], ["H", 0.0, 0.3333, 0.3531], ["Si", 0.0179, 0.5025, 0.9967], ["Si", 0.1647, 0.8354, 0.9953], ["Si", 0.9993, 0.002, 0.0019], ["Si", 0.1711, 0.332, 0.0025], ["Si", 0.3415, 0.6796, 0.9981], ["Si", 0.3328, 0.168, 0.002], ["Si", 0.5002, 0.5003, 0.9985], ["Si", 0.6696, 0.8388, 0.0007], ["Si", 0.5047, 0.0123, 0.9995], ["Si", 0.6706, 0.3385, 0.0003], ["Si", 0.84, 0.6721, 0.9976], ["Si", 0.8401, 0.1731, 0.0026], ["C", 0.171, 0.6727, 0.0121], ["C", 0.3326, 0.999, 0.013], ["C", 0.1672, 0.1656, 0.0164], ["C", 0.3372, 0.5069, 0.0133], ["C", 0.5046, 0.8428, 0.0134], ["C", 0.5028, 0.3365, 0.0146], ["C", 0.6694, 0.6682, 0.0121], ["C", 0.834, 0.0023, 0.0165], ["C", 0.67, 0.1724, 0.0146], ["C", 0.8436, 0.5042, 0.0109], ["C", 0.0032, 0.8356, 0.0134], ["C", 0.0071, 0.3391, 0.015], ["Si", 0.1668, 0.6675, 0.0557], ["Si", 0.3324, 0.9985, 0.0563], ["Si", 0.1665, 0.1661, 0.0579], ["Si", 0.3343, 0.5019, 0.0564], ["Si", 0.5005, 0.8352, 0.0565], ["Si", 0.5005, 0.3342, 0.057], ["Si", 0.6674, 0.6667, 0.056], ["Si", 0.8332, 0.0, 0.0579], ["Si", 0.6664, 0.1671, 0.0571], ["Si", 0.8362, 0.5012, 0.0556], ["Si", 0.001, 0.8333, 0.0563], ["Si", 0.0014, 0.3353, 0.0573], ["C", 0.1667, 0.5, 0.071], ["C", 0.3333, 0.8333, 0.071], ["C", 0.1667, 1.0, 0.071], ["C", 0.3333, 0.3333, 0.071], ["C", 0.5, 0.6667, 0.071], ["C", 0.5, 0.1667, 0.071], ["C", 0.6667, 0.5, 0.071], ["C", 0.8333, 0.8333, 0.071], ["C", 0.6667, 1.0, 0.071], ["C", 0.8333, 0.3333, 0.071], ["C", 0.0, 0.6667, 0.071], ["C", 0.0, 0.1667, 0.071], ["Si", 0.1667, 0.5, 0.1137], ["Si", 0.3333, 0.8333, 0.1137], ["Si", 0.1667, 1.0, 0.1137], ["Si", 0.3333, 0.3333, 0.1137], ["Si", 0.5, 0.6667, 0.1137], ["Si", 0.5, 0.1667, 0.1137], ["Si", 0.6667, 0.5, 0.1137], ["Si", 0.8333, 0.8333, 0.1137], ["Si", 0.6667, 1.0, 0.1137], ["Si", 0.8333, 0.3333, 0.1137], ["Si", 0.0, 0.6667, 0.1137], ["Si", 0.0, 0.1667, 0.1137], ["C", 0.1667, 0.6667, 0.128], ["C", 0.3333, 0.0, 0.128], ["C", 0.1667, 0.1667, 0.128], ["C", 0.3333, 0.5, 0.128], ["C", 0.5, 0.8333, 0.128], ["C", 0.5, 0.3333, 0.128], ["C", 0.6667, 0.6667, 0.128], ["C", 0.8333, 0.0, 0.128], ["C", 0.6667, 0.1667, 0.128], ["C", 0.8333, 0.5, 0.128], ["C", 0.0, 0.8333, 0.128], ["C", 0.0, 0.3333, 0.128], ["Si", 0.1667, 0.6667, 0.1706], ["Si", 0.3333, 0.0, 0.1706], ["Si", 0.1667, 0.1667, 0.1706], ["Si", 0.3333, 0.5, 0.1706], ["Si", 0.5, 0.8333, 0.1706], ["Si", 0.5, 0.3333, 0.1706], ["Si", 0.6667, 0.6667, 0.1706], ["Si", 0.8333, 0.0, 0.1706], ["Si", 0.6667, 0.1667, 0.1706], ["Si", 0.8333, 0.5, 0.1706], ["Si", 0.0, 0.8333, 0.1706], ["Si", 0.0, 0.3333, 0.1706], ["C", 1.0, 0.5, 0.1847], ["C", 0.1667, 0.8333, 0.1847], ["C", 0.0, 0.0, 0.1847], ["C", 0.1667, 0.3333, 0.1847], ["C", 0.3333, 0.6667, 0.1847], ["C", 0.3333, 0.1667, 0.1847], ["C", 0.5, 0.5, 0.1847], ["C", 0.6667, 0.8333, 0.1847], ["C", 0.5, 1.0, 0.1847], ["C", 0.6667, 0.3333, 0.1847], ["C", 0.8333, 0.6667, 0.1847], ["C", 0.8333, 0.1667, 0.1847], ["Si", 1.0, 0.5, 0.2275], ["Si", 0.1667, 0.8333, 0.2275], ["Si", 0.0, 0.0, 0.2275], ["Si", 0.1667, 0.3333, 0.2275], ["Si", 0.3333, 0.6667, 0.2275], ["Si", 0.3333, 0.1667, 0.2275], ["Si", 0.5, 0.5, 0.2275], ["Si", 0.6667, 0.8333, 0.2275], ["Si", 0.5, 1.0, 0.2275], ["Si", 0.6667, 0.3333, 0.2275], ["Si", 0.8333, 0.6667, 0.2275], ["Si", 0.8333, 0.1667, 0.2275], ["C", 0.1667, 0.6667, 0.2417], ["C", 0.3333, 0.0, 0.2417], ["C", 0.1667, 0.1667, 0.2417], ["C", 0.3333, 0.5, 0.2417], ["C", 0.5, 0.8333, 0.2417], ["C", 0.5, 0.3333, 0.2417], ["C", 0.6667, 0.6667, 0.2417], ["C", 0.8333, 0.0, 0.2417], ["C", 0.6667, 0.1667, 0.2417], ["C", 0.8333, 0.5, 0.2417], ["C", 0.0, 0.8333, 0.2417], ["C", 0.0, 0.3333, 0.2417], ["H", 0.1667, 0.6667, 0.2659], ["H", 0.3333, 0.0, 0.2659], ["H", 0.1667, 0.1667, 0.2659], ["H", 0.3333, 0.5, 0.2659], ["H", 0.5, 0.8333, 0.2659], ["H", 0.5, 0.3333, 0.2659], ["H", 0.6667, 0.6667, 0.2659], ["H", 0.8333, 0.0, 0.2659], ["H", 0.6667, 0.1667, 0.2659], ["H", 0.8333, 0.5, 0.2659], ["H", 0.0, 0.8333, 0.2659], ["H", 0.0, 0.3333, 0.2659], ["O", 0.5836, 0.3108, 0.8125], ["Hf", 0.6273, 0.4946, 0.7857], ["Si", 0.5575, 0.6792, 0.7407], ["Hf", 0.1881, 0.7521, 0.8639], ["N", 0.387, 0.3817, 0.8031], ["O", 0.8481, 0.0407, 0.7863], ["O", 0.8011, 0.3017, 0.7837], ["O", 0.4465, 0.0288, 0.7529], ["O", 0.4567, 0.1419, 0.6996], ["O", 0.0667, 0.4928, 0.9581], ["Si", 0.4525, 0.991, 0.6904], ["Si", 0.9856, 0.754, 0.9351], ["Si", 0.9169, 0.4864, 0.8885], ["O", 0.3244, 0.169, 0.9656], ["N", 0.5977, 0.8621, 0.7488], ["O", 0.971, 0.9952, 0.9652], ["O", 0.4745, 0.3005, 0.7566], ["O", 0.4854, 0.4065, 0.6954], ["O", 0.6946, 0.8456, 0.6535], ["Hf", 0.9908, 0.0691, 0.7526], ["N", 0.2542, 0.6923, 0.9045], ["O", 0.8867, 0.8849, 0.8181], ["O", 0.3135, 0.966, 0.8878], ["O", 0.8224, 0.1672, 0.8421], ["O", 0.029, 0.5496, 0.8606], ["Hf", 0.7212, 0.0786, 0.8862], ["O", 0.1116, 0.2076, 0.784], ["O", 0.2748, 0.5558, 0.8057], ["N", 0.85, 0.5691, 0.769], ["N", 0.3511, 0.7115, 0.9598], ["N", 0.8587, 0.1564, 0.6618], ["Hf", 0.2891, 0.3285, 0.7571], ["O", 0.4706, 0.9905, 0.6544], ["O", 0.4834, 0.4797, 0.9619], ["O", 0.1441, 0.1852, 0.9142], ["Si", 0.4765, 0.9053, 0.7681], ["O", 0.569, 0.1259, 0.8612], ["N", 0.866, 0.0558, 0.9163], ["Hf", 0.9859, 0.1362, 0.827], ["O", 0.815, 0.6625, 0.6551], ["O", 0.6631, 0.8562, 0.8512], ["N", 0.7315, 0.6025, 0.8253], ["O", 0.3156, 0.8475, 0.703], ["O", 0.017, 0.7882, 0.8501], ["O", 0.6486, 0.6511, 0.8858], ["Si", 0.5793, 0.2057, 0.9391], ["Hf", 0.6817, 0.8593, 0.8043], ["Hf", 0.339, 0.3146, 0.9369], ["O", 0.1179, 0.2637, 0.7244], ["O", 0.5883, 0.6659, 0.7804], ["Hf", 0.659, 0.6212, 0.6839], ["O", 0.9772, 0.7032, 0.7138], ["O", 0.526, 0.6907, 0.7013], ["O", 0.9487, 0.8495, 0.7612], ["O", 0.1322, 0.7164, 0.8091], ["O", 0.1822, 0.354, 0.6581], ["O", 0.9591, 0.6138, 0.9138], ["Hf", 0.1242, 0.6879, 0.6879], ["O", 0.3422, 0.1926, 0.6543], ["Si", 0.4048, 0.243, 0.8194], ["N", 0.6999, 0.6453, 0.7309], ["Si", 0.007, 0.0337, 0.9026], ["Si", 0.3022, 0.4478, 0.8268], ["N", 0.1522, 0.8297, 0.9551], ["Si", 0.7071, 0.9839, 0.7221], ["O", 0.8825, 0.3928, 0.7256], ["N", 0.5641, 0.97, 0.8009], ["O", 0.3658, 0.7658, 0.8479], ["O", 0.9835, 0.9892, 0.6552], ["O", 0.2471, 0.4564, 0.9215], ["N", 0.4001, 0.2453, 0.8567], ["Si", 0.8735, 0.696, 0.7412], ["Hf", 0.671, 0.1735, 0.817], ["O", 0.6628, 0.3335, 0.9632], ["Si", 0.4357, 0.1392, 0.88], ["Hf", 0.3308, 0.5186, 0.6855], ["Si", 0.2287, 0.5868, 0.9361], ["O", 0.3171, 0.6577, 0.6561], ["O", 0.5032, 0.0453, 0.9608], ["Hf", 0.9445, 0.7345, 0.8073], ["O", 0.6827, 0.1793, 0.9174], ["N", 0.8545, 0.1713, 0.9649], ["Hf", 0.9804, 0.3161, 0.6994], ["O", 0.3315, 0.0971, 0.7981], ["O", 0.6307, 0.3345, 0.6572], ["O", 0.7539, 0.4384, 0.8765], ["N", 0.9732, 0.0351, 0.8655], ["O", 0.225, 0.1062, 0.7452], ["N", 0.9684, 0.862, 0.9086], ["O", 0.9369, 0.3525, 0.9005], ["Si", 0.3703, 0.122, 0.7612], ["O", 0.1499, 0.3232, 0.8394], ["O", 0.8509, 0.1339, 0.732], ["Si", 0.1985, 0.6351, 0.7892], ["Hf", 0.6038, 0.4776, 0.8615], ["Si", 0.8402, 0.9892, 0.668], ["Hf", 0.0191, 0.2848, 0.9328], ["Si", 0.4792, 0.2708, 0.6773], ["O", 0.3226, 0.7569, 0.7677], ["Si", 0.8978, 0.4356, 0.7614], ["O", 0.6089, 0.0173, 0.701], ["O", 0.1473, 0.8174, 0.6542], ["O", 0.6832, 0.8635, 0.9636], ["Si", 0.8297, 0.0085, 0.9532], ["O", 0.0708, 0.5107, 0.7688], ["O", 0.5463, 0.9022, 0.9031], ["Hf", 0.3466, 0.8753, 0.9309], ["O", 0.8555, 0.6838, 0.9607], ["O", 0.1699, 0.3072, 0.9664], ["N", 0.4704, 0.2316, 0.9142], ["O", 0.4197, 0.5304, 0.8536], ["Hf", 0.4751, 0.7233, 0.8771], ["O", 0.1606, 0.5215, 0.7039], ["O", 0.8092, 0.9274, 0.7034], ["Hf", 0.8492, 0.81, 0.8659], ["O", 0.4959, 0.5425, 0.6515], ["O", 0.9982, 0.5003, 0.6589], ["O", 0.3917, 0.5292, 0.7408]]}, "structure_after_r2scan": {"lattice_angstrom": [[9.228, 5.328, 0.0], [-9.228, 5.328, 0.0], [0.0, 0.0, 44.274]], "sites_fractional": [["Si", 0.9985, 0.4976, 0.6211], ["Si", 0.1633, 0.8293, 0.6183], ["Si", 0.9987, 0.9958, 0.6174], ["Si", 0.1672, 0.3337, 0.6208], ["Si", 0.3299, 0.6636, 0.6191], ["Si", 0.3297, 0.1646, 0.617], ["Si", 0.4974, 0.5038, 0.6157], ["Si", 0.6671, 0.8348, 0.6163], ["Si", 0.4948, 0.9961, 0.6184], ["Si", 0.6586, 0.334, 0.6205], ["Si", 0.8309, 0.6666, 0.6185], ["Si", 0.839, 0.1665, 0.6225], ["C", 0.1638, 0.6631, 0.6048], ["C", 0.3303, 0.9982, 0.6041], ["C", 0.1641, 0.1661, 0.6052], ["C", 0.3292, 0.4984, 0.604], ["C", 0.4971, 0.8311, 0.6047], ["C", 0.4971, 0.3337, 0.6041], ["C", 0.6667, 0.6677, 0.6032], ["C", 0.8342, 0.0023, 0.6036], ["C", 0.6669, 0.1678, 0.6082], ["C", 0.83, 0.497, 0.6066], ["C", 0.9982, 0.8305, 0.6041], ["C", 0.9999, 0.3328, 0.6065], ["Si", 0.166, 0.6654, 0.5624], ["Si", 0.3324, 0.9992, 0.5618], ["Si", 0.1659, 0.1669, 0.5622], ["Si", 0.3317, 0.4995, 0.5618], ["Si", 0.4989, 0.8325, 0.562], ["Si", 0.4999, 0.3333, 0.5617], ["Si", 0.6671, 0.6672, 0.5613], ["Si", 0.8338, 0.0013, 0.5618], ["Si", 0.6677, 0.1676, 0.5633], ["Si", 0.8326, 0.4989, 0.5629], ["Si", 0.9994, 0.8325, 0.5618], ["Si", 1.0, 0.333, 0.5631], ["C", 0.1667, 0.5, 0.548], ["C", 0.3333, 0.8333, 0.548], ["C", 0.1667, 1.0, 0.548], ["C", 0.3333, 0.3333, 0.548], ["C", 0.5, 0.6667, 0.548], ["C", 0.5, 0.1667, 0.548], ["C", 0.6667, 0.5, 0.548], ["C", 0.8333, 0.8333, 0.548], ["C", 0.6667, 1.0, 0.548], ["C", 0.8333, 0.3333, 0.548], ["C", 0.0, 0.6667, 0.548], ["C", 0.0, 0.1667, 0.548], ["Si", 0.1667, 0.5, 0.5052], ["Si", 0.3333, 0.8333, 0.5052], ["Si", 0.1667, 1.0, 0.5052], ["Si", 0.3333, 0.3333, 0.5052], ["Si", 0.5, 0.6667, 0.5052], ["Si", 0.5, 0.1667, 0.5052], ["Si", 0.6667, 0.5, 0.5052], ["Si", 0.8333, 0.8333, 0.5052], ["Si", 0.6667, 1.0, 0.5052], ["Si", 0.8333, 0.3333, 0.5052], ["Si", 0.0, 0.6667, 0.5052], ["Si", 0.0, 0.1667, 0.5052], ["C", 0.1667, 0.6667, 0.491], ["C", 0.3333, 0.0, 0.491], ["C", 0.1667, 0.1667, 0.491], ["C", 0.3333, 0.5, 0.491], ["C", 0.5, 0.8333, 0.491], ["C", 0.5, 0.3333, 0.491], ["C", 0.6667, 0.6667, 0.491], ["C", 0.8333, 0.0, 0.491], ["C", 0.6667, 0.1667, 0.491], ["C", 0.8333, 0.5, 0.491], ["C", 0.0, 0.8333, 0.491], ["C", 0.0, 0.3333, 0.491], ["Si", 0.1667, 0.6667, 0.4483], ["Si", 0.3333, 0.0, 0.4483], ["Si", 0.1667, 0.1667, 0.4483], ["Si", 0.3333, 0.5, 0.4483], ["Si", 0.5, 0.8333, 0.4483], ["Si", 0.5, 0.3333, 0.4483], ["Si", 0.6667, 0.6667, 0.4483], ["Si", 0.8333, 0.0, 0.4483], ["Si", 0.6667, 0.1667, 0.4483], ["Si", 0.8333, 0.5, 0.4483], ["Si", 0.0, 0.8333, 0.4483], ["Si", 0.0, 0.3333, 0.4483], ["C", 1.0, 0.5, 0.4343], ["C", 0.1667, 0.8333, 0.4343], ["C", 0.0, 0.0, 0.4343], ["C", 0.1667, 0.3333, 0.4343], ["C", 0.3333, 0.6667, 0.4343], ["C", 0.3333, 0.1667, 0.4343], ["C", 0.5, 0.5, 0.4343], ["C", 0.6667, 0.8333, 0.4343], ["C", 0.5, 1.0, 0.4343], ["C", 0.6667, 0.3333, 0.4343], ["C", 0.8333, 0.6667, 0.4343], ["C", 0.8333, 0.1667, 0.4343], ["Si", 1.0, 0.5, 0.3915], ["Si", 0.1667, 0.8333, 0.3915], ["Si", 0.0, 0.0, 0.3915], ["Si", 0.1667, 0.3333, 0.3915], ["Si", 0.3333, 0.6667, 0.3915], ["Si", 0.3333, 0.1667, 0.3915], ["Si", 0.5, 0.5, 0.3915], ["Si", 0.6667, 0.8333, 0.3915], ["Si", 0.5, 1.0, 0.3915], ["Si", 0.6667, 0.3333, 0.3915], ["Si", 0.8333, 0.6667, 0.3915], ["Si", 0.8333, 0.1667, 0.3915], ["C", 0.1667, 0.6667, 0.3772], ["C", 0.3333, 0.0, 0.3772], ["C", 0.1667, 0.1667, 0.3772], ["C", 0.3333, 0.5, 0.3772], ["C", 0.5, 0.8333, 0.3772], ["C", 0.5, 0.3333, 0.3772], ["C", 0.6667, 0.6667, 0.3772], ["C", 0.8333, 0.0, 0.3772], ["C", 0.6667, 0.1667, 0.3772], ["C", 0.8333, 0.5, 0.3772], ["C", 0.0, 0.8333, 0.3772], ["C", 0.0, 0.3333, 0.3772], ["H", 0.1667, 0.6667, 0.3531], ["H", 0.3333, 0.0, 0.3531], ["H", 0.1667, 0.1667, 0.3531], ["H", 0.3333, 0.5, 0.3531], ["H", 0.5, 0.8333, 0.3531], ["H", 0.5, 0.3333, 0.3531], ["H", 0.6667, 0.6667, 0.3531], ["H", 0.8333, 0.0, 0.3531], ["H", 0.6667, 0.1667, 0.3531], ["H", 0.8333, 0.5, 0.3531], ["H", 0.0, 0.8333, 0.3531], ["H", 0.0, 0.3333, 0.3531], ["Si", 0.0158, 0.4989, 0.9972], ["Si", 0.1597, 0.8305, 0.9971], ["Si", 0.9981, 0.999, 0.0025], ["Si", 0.1705, 0.3294, 0.0025], ["Si", 0.3394, 0.677, 0.9985], ["Si", 0.332, 0.1654, 0.0022], ["Si", 0.4987, 0.4976, 0.9986], ["Si", 0.6684, 0.8364, 0.001], ["Si", 0.5023, 0.0074, 0.0003], ["Si", 0.6683, 0.3343, 0.0002], ["Si", 0.8363, 0.669, 0.9982], ["Si", 0.839, 0.1703, 0.0025], ["C", 0.1688, 0.6692, 0.0128], ["C", 0.3306, 0.9961, 0.0135], ["C", 0.1666, 0.1631, 0.0165], ["C", 0.336, 0.5046, 0.0133], ["C", 0.5036, 0.8398, 0.0138], ["C", 0.502, 0.3343, 0.0146], ["C", 0.6671, 0.6657, 0.0124], ["C", 0.8329, 1.0, 0.0167], ["C", 0.6689, 0.1695, 0.0146], ["C", 0.841, 0.5012, 0.0108], ["C", 0.9996, 0.8323, 0.0142], ["C", 0.0061, 0.3361, 0.0152], ["Si", 0.1663, 0.6667, 0.056], ["Si", 0.3319, 0.9981, 0.0565], ["Si", 0.1663, 0.1656, 0.058], ["Si", 0.334, 0.5014, 0.0563], ["Si", 0.5004, 0.8346, 0.0567], ["Si", 0.5004, 0.3338, 0.0569], ["Si", 0.6667, 0.6662, 0.0561], ["Si", 0.8329, 0.9997, 0.0579], ["Si", 0.6664, 0.1667, 0.0571], ["Si", 0.8357, 0.5004, 0.0556], ["Si", 0.0002, 0.8328, 0.0567], ["Si", 0.0012, 0.3347, 0.0573], ["C", 0.1667, 0.5, 0.071], ["C", 0.3333, 0.8333, 0.071], ["C", 0.1667, 1.0, 0.071], ["C", 0.3333, 0.3333, 0.071], ["C", 0.5, 0.6667, 0.071], ["C", 0.5, 0.1667, 0.071], ["C", 0.6667, 0.5, 0.071], ["C", 0.8333, 0.8333, 0.071], ["C", 0.6667, 1.0, 0.071], ["C", 0.8333, 0.3333, 0.071], ["C", 0.0, 0.6667, 0.071], ["C", 0.0, 0.1667, 0.071], ["Si", 0.1667, 0.5, 0.1137], ["Si", 0.3333, 0.8333, 0.1137], ["Si", 0.1667, 1.0, 0.1137], ["Si", 0.3333, 0.3333, 0.1137], ["Si", 0.5, 0.6667, 0.1137], ["Si", 0.5, 0.1667, 0.1137], ["Si", 0.6667, 0.5, 0.1137], ["Si", 0.8333, 0.8333, 0.1137], ["Si", 0.6667, 1.0, 0.1137], ["Si", 0.8333, 0.3333, 0.1137], ["Si", 0.0, 0.6667, 0.1137], ["Si", 0.0, 0.1667, 0.1137], ["C", 0.1667, 0.6667, 0.128], ["C", 0.3333, 0.0, 0.128], ["C", 0.1667, 0.1667, 0.128], ["C", 0.3333, 0.5, 0.128], ["C", 0.5, 0.8333, 0.128], ["C", 0.5, 0.3333, 0.128], ["C", 0.6667, 0.6667, 0.128], ["C", 0.8333, 0.0, 0.128], ["C", 0.6667, 0.1667, 0.128], ["C", 0.8333, 0.5, 0.128], ["C", 0.0, 0.8333, 0.128], ["C", 0.0, 0.3333, 0.128], ["Si", 0.1667, 0.6667, 0.1706], ["Si", 0.3333, 0.0, 0.1706], ["Si", 0.1667, 0.1667, 0.1706], ["Si", 0.3333, 0.5, 0.1706], ["Si", 0.5, 0.8333, 0.1706], ["Si", 0.5, 0.3333, 0.1706], ["Si", 0.6667, 0.6667, 0.1706], ["Si", 0.8333, 0.0, 0.1706], ["Si", 0.6667, 0.1667, 0.1706], ["Si", 0.8333, 0.5, 0.1706], ["Si", 0.0, 0.8333, 0.1706], ["Si", 0.0, 0.3333, 0.1706], ["C", 1.0, 0.5, 0.1847], ["C", 0.1667, 0.8333, 0.1847], ["C", 0.0, 0.0, 0.1847], ["C", 0.1667, 0.3333, 0.1847], ["C", 0.3333, 0.6667, 0.1847], ["C", 0.3333, 0.1667, 0.1847], ["C", 0.5, 0.5, 0.1847], ["C", 0.6667, 0.8333, 0.1847], ["C", 0.5, 1.0, 0.1847], ["C", 0.6667, 0.3333, 0.1847], ["C", 0.8333, 0.6667, 0.1847], ["C", 0.8333, 0.1667, 0.1847], ["Si", 1.0, 0.5, 0.2275], ["Si", 0.1667, 0.8333, 0.2275], ["Si", 0.0, 0.0, 0.2275], ["Si", 0.1667, 0.3333, 0.2275], ["Si", 0.3333, 0.6667, 0.2275], ["Si", 0.3333, 0.1667, 0.2275], ["Si", 0.5, 0.5, 0.2275], ["Si", 0.6667, 0.8333, 0.2275], ["Si", 0.5, 1.0, 0.2275], ["Si", 0.6667, 0.3333, 0.2275], ["Si", 0.8333, 0.6667, 0.2275], ["Si", 0.8333, 0.1667, 0.2275], ["C", 0.1667, 0.6667, 0.2417], ["C", 0.3333, 0.0, 0.2417], ["C", 0.1667, 0.1667, 0.2417], ["C", 0.3333, 0.5, 0.2417], ["C", 0.5, 0.8333, 0.2417], ["C", 0.5, 0.3333, 0.2417], ["C", 0.6667, 0.6667, 0.2417], ["C", 0.8333, 0.0, 0.2417], ["C", 0.6667, 0.1667, 0.2417], ["C", 0.8333, 0.5, 0.2417], ["C", 0.0, 0.8333, 0.2417], ["C", 0.0, 0.3333, 0.2417], ["H", 0.1667, 0.6667, 0.2659], ["H", 0.3333, 0.0, 0.2659], ["H", 0.1667, 0.1667, 0.2659], ["H", 0.3333, 0.5, 0.2659], ["H", 0.5, 0.8333, 0.2659], ["H", 0.5, 0.3333, 0.2659], ["H", 0.6667, 0.6667, 0.2659], ["H", 0.8333, 0.0, 0.2659], ["H", 0.6667, 0.1667, 0.2659], ["H", 0.8333, 0.5, 0.2659], ["H", 0.0, 0.8333, 0.2659], ["H", 0.0, 0.3333, 0.2659], ["O", 0.5959, 0.3, 0.8137], ["Hf", 0.6492, 0.4765, 0.7836], ["Si", 0.5716, 0.6576, 0.7385], ["Hf", 0.1993, 0.7381, 0.8643], ["N", 0.3992, 0.3638, 0.8015], ["O", 0.8657, 0.0334, 0.7842], ["O", 0.801, 0.2863, 0.7827], ["O", 0.4599, 0.0084, 0.7522], ["O", 0.4596, 0.1248, 0.6999], ["O", 0.0663, 0.486, 0.9593], ["Si", 0.4618, 0.9772, 0.6904], ["Si", 0.9754, 0.7404, 0.9357], ["Si", 0.9141, 0.474, 0.8902], ["O", 0.3264, 0.166, 0.9657], ["N", 0.6095, 0.8411, 0.7474], ["O", 0.9709, 0.9897, 0.9659], ["O", 0.4931, 0.2819, 0.7562], ["O", 0.4494, 0.3666, 0.698], ["O", 0.6881, 0.8518, 0.6529], ["Hf", 0.0054, 0.0572, 0.7505], ["N", 0.2296, 0.6887, 0.9081], ["O", 0.9145, 0.8812, 0.8156], ["O", 0.3227, 0.953, 0.8872], ["O", 0.8296, 0.1521, 0.8403], ["O", 0.0286, 0.5407, 0.863], ["Hf", 0.7391, 0.084, 0.8862], ["O", 0.1295, 0.1933, 0.7817], ["O", 0.2925, 0.5424, 0.8054], ["N", 0.8728, 0.5594, 0.768], ["N", 0.3476, 0.711, 0.9604], ["N", 0.8645, 0.1514, 0.6617], ["Hf", 0.3065, 0.3126, 0.7543], ["O", 0.477, 0.9852, 0.6544], ["O", 0.4827, 0.475, 0.9619], ["O", 0.1492, 0.1779, 0.9138], ["Si", 0.4852, 0.8815, 0.7674], ["O", 0.577, 0.1131, 0.8608], ["N", 0.8766, 0.0529, 0.917], ["Hf", 0.9955, 0.1202, 0.8256], ["O", 0.8143, 0.6594, 0.6554], ["O", 0.6788, 0.8211, 0.8438], ["N", 0.755, 0.5895, 0.8232], ["O", 0.3279, 0.8323, 0.703], ["O", 0.0404, 0.7862, 0.8486], ["O", 0.6693, 0.6349, 0.883], ["Si", 0.5758, 0.1917, 0.9396], ["Hf", 0.7034, 0.8428, 0.7988], ["Hf", 0.3419, 0.3094, 0.9366], ["O", 0.1307, 0.2487, 0.7227], ["O", 0.6042, 0.6432, 0.7778], ["Hf", 0.6565, 0.5595, 0.6838], ["O", 0.9901, 0.6871, 0.7124], ["O", 0.5475, 0.6635, 0.6996], ["O", 0.9519, 0.8339, 0.7583], ["O", 0.1414, 0.6913, 0.8085], ["O", 0.1827, 0.3464, 0.6582], ["O", 0.9367, 0.5904, 0.9167], ["Hf", 0.1377, 0.6772, 0.6862], ["O", 0.333, 0.1687, 0.6539], ["Si", 0.4144, 0.2253, 0.8183], ["N", 0.7076, 0.6104, 0.73], ["Si", 0.0108, 0.0245, 0.9024], ["Si", 0.3147, 0.4284, 0.8254], ["N", 0.1398, 0.8212, 0.957], ["Si", 0.7186, 0.9726, 0.7218], ["O", 0.8919, 0.3786, 0.7249], ["N", 0.5769, 0.9461, 0.7998], ["O", 0.3722, 0.7395, 0.8495], ["O", 0.9814, 0.9797, 0.6543], ["O", 0.2473, 0.455, 0.922], ["N", 0.4034, 0.226, 0.8556], ["Si", 0.8865, 0.6787, 0.7394], ["Hf", 0.6744, 0.1516, 0.816], ["O", 0.6594, 0.3224, 0.9631], ["Si", 0.442, 0.1259, 0.8795], ["Hf", 0.3391, 0.5082, 0.6855], ["Si", 0.2268, 0.5838, 0.937], ["O", 0.3214, 0.6507, 0.6563], ["O", 0.4968, 0.0342, 0.9619], ["Hf", 0.9644, 0.7232, 0.8059], ["O", 0.6738, 0.1547, 0.9188], ["N", 0.8573, 0.1673, 0.965], ["Hf", 0.9923, 0.3036, 0.6986], ["O", 0.3507, 0.0788, 0.7973], ["O", 0.622, 0.343, 0.6596], ["O", 0.7517, 0.4147, 0.8769], ["N", 0.9738, 0.0221, 0.8653], ["O", 0.2402, 0.0873, 0.7444], ["N", 0.9752, 0.8527, 0.9081], ["O", 0.9292, 0.3353, 0.9014], ["Si", 0.3856, 0.1034, 0.7601], ["O", 0.1609, 0.3051, 0.8378], ["O", 0.8618, 0.1235, 0.7318], ["Si", 0.2088, 0.6121, 0.7884], ["Hf", 0.6138, 0.4589, 0.8579], ["Si", 0.8392, 0.98, 0.6674], ["Hf", 0.0243, 0.2779, 0.9333], ["Si", 0.4601, 0.2443, 0.6781], ["O", 0.3297, 0.7356, 0.7665], ["Si", 0.9091, 0.4184, 0.7608], ["O", 0.6178, 0.0065, 0.7015], ["O", 0.1538, 0.8143, 0.6545], ["O", 0.6834, 0.861, 0.9639], ["Si", 0.8311, 0.004, 0.9533], ["O", 0.0792, 0.4801, 0.7695], ["O", 0.5864, 0.8885, 0.8973], ["Hf", 0.3241, 0.8713, 0.933], ["O", 0.8467, 0.6807, 0.9614], ["O", 0.1735, 0.3025, 0.9665], ["N", 0.466, 0.2124, 0.9144], ["O", 0.4319, 0.5074, 0.8526], ["Hf", 0.5138, 0.7155, 0.8721], ["O", 0.1686, 0.5102, 0.7041], ["O", 0.8189, 0.9193, 0.7026], ["Hf", 0.8669, 0.7976, 0.8634], ["O", 0.4969, 0.5214, 0.6523], ["O", 0.0014, 0.4951, 0.6583], ["O", 0.3997, 0.5179, 0.7401]]}, "definitions": "The barrier for holes is the channel's valence edge less the insulator's, and that for electrons is the insulator's conduction edge less the channel's. By our own rule, the glass's valence edge passes over one filled level for every 20 anions, which in oxides usually puts it 0.2 to 0.7 eV under the highest, and with nitrogen can put it further. Its conduction edge passes over up to as many empty levels that are spread over fewer than ten atoms.", "run_times": ["r²SCAN and HSE06 on the channel's crystal (8 atoms): 8 s on 16 vCPUs (Intel Xeon).", "melt, quench and vibrations of the glass with PET-MAD, 6 runs (107 atoms): 2,197 to 2,683 s each on 4 vCPUs (AMD EPYC).", "r²SCAN relaxation of the glass in the DFT code, 6 runs (107 atoms): 166 to 1,080 s each on 16 vCPUs (AMD EPYC, Intel Xeon).", "levels of the glass in the DFT code, once with HSE06 and twice with dielectric-dependent PBE0, 6 runs (107 atoms): 377 to 903 s each on 16 vCPUs (AMD EPYC, Intel Xeon).", "melt and quench of the insulator on the channel with PET-MAD, 10 runs (286 atoms): 690 to 2,000 s each on 16 vCPUs (AMD EPYC, Intel Xeon).", "r²SCAN relaxation of the stack in the DFT code, 10 runs (382 atoms): 276 to 646 s each on 16 vCPUs (AMD EPYC, Intel Xeon)."]}